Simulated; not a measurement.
{"formula": "LiBaB9O15", "space_group": "R-3c", "property": "relaxed structure and ground state", "method": {"name": "vdW-DF3-opt2", "program": "VASP 6.6.1", "in_general": "The crystal is relaxed with density functional theory in VASP, a plane-wave PAW code, using vdW-DF3-opt2, a nonlocal van der Waals functional, with spin. DFT starts from a learned potential's guess (PET-MAD or PET-OMat) where that lies near the starting structure, and from the starting structure too where the guess goes far. A few collinear magnetic orders are tried wherever a moment survives, and the relaxation keeps the starting symmetry unless such an order lowers it. All this is at 0 K, for perfectly ordered crystals, without zero-point energy, spin–orbit coupling or a Hubbard U. VASP gives the energies, forces and stresses, and our own optimiser moves the atoms and the cell, with the stress corrected for the finite cutoff."}, "values": {"volume_Å3_per_atom": 11.47, "density_g_per_cm3": 2.68, "formation_energy_eV_per_atom": -2.661, "band_gap_eV": 5.41, "least_direct_gap_eV": 5.41, "magnetic_order": "none"}, "structure": {"cell": {"a": 10.986, "c": 17.117}, "sites": [["Li", "6a", 0, 0, 0.25], ["Ba", "6b", 0, 0, 0], ["B", "18e", 0.4311, 0, 0.25], ["B", "36f", 0.0641, 0.2676, 0.1882], ["O", "18e", 0.1717, 0, 0.25], ["O", "36f", 0.015, 0.2687, 0.9733], ["O", "36f", 0.1078, 0.5519, 0.7928]], "relaxed_in": "vdW-DF3-opt2", "starting_structure": "a measured one from the Crystallography Open Database", "before_relaxation": {"space_group": "R-3c", "cell": {"a": 10.964, "c": 17.033}, "sites": [["Li", "6a", 0, 0, 0.25], ["Ba", "6b", 0, 0, 0], ["B", "18e", 0.4306, 0, 0.25], ["B", "36f", 0.0646, 0.268, 0.1887], ["O", "18e", 0.1716, 0, 0.25], ["O", "36f", 0.016, 0.2688, 0.9725], ["O", "36f", 0.1067, 0.5514, 0.7933]]}}, "measured": ["The calculation began from the structure of COD 4336051 (Wu et al., Inorganic Chemistry, 2013, doi:10.1021/ic4015465)."], "notes_on_the_results": {"notes": ["Relaxed LiBaB₉O₁₅: space group R-3c, 52 atoms in the primitive cell, 11.47 Å³ per atom, 2.68 g/cm³", "Neighbours: Li has 3 O at 1.89 Å [LiO₃ trigonal plane]. Ba has 12 O (6 at 2.91 and 6 at 3.04 Å). B1 has 4 O (2 at 1.47 and 2 at 1.48 Å). B2 has 3 O (2 at 1.36 and 1 at 1.41 Å). O1 has 2 B at 1.41 Å (120° apart) and 1 Li at 1.89 Å. O2 and O3 have 2 B at 1.36 to 1.48 Å (118 to 122° apart) and 1 Ba at 2.91 to 3.04 Å.", "Formation energy: −2.661 eV per atom, from bcc Li (space group Im-3m), bcc Ba (space group Im-3m), α-rhombohedral B (space group R-3m) and O₂ molecules.", "Magnetism: no moments survive from a start with parallel spins.", "Band gap (vdW-DF3-opt2): 5.41 eV, direct, at Γ."]}, "run_times": {"this_calculation": ["The learned potential PET-MAD, first guess at the structure, which DFT may not use (52 atoms): 15 s on 4 vCPUs (AMD EPYC).", "VASP, vdW-DF3-opt2 single point, 2 runs (52 atoms): 3.2 min (3×3×3 k-mesh, spin-polarised, light settings) and 4.8 min (50 k-points) on 32 vCPUs (Intel Xeon).", "The learned potential PET-OMat, finite-difference Hessian to precondition DFT's relaxation (52 atoms): 11 s on 4 vCPUs (AMD EPYC).", "VASP, vdW-DF3-opt2 relaxation (52 atoms, 3×3×3 k-mesh, 3 steps): 5.5 min on 32 vCPUs (Intel Xeon).", "VASP, vdW-DF3-opt2 single point with band energies (52 atoms, 3×3×3 k-mesh, bands at 30 k-points): 7.6 min on 32 vCPUs (Intel Xeon).", "Together these used 11 vCPU-hours."]}}